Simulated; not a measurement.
{"formula": "GaAl3N4", "space_group": "Pm", "property": "point defect", "of": {"defect": "Mg on Ga's site"}, "method": {"name": "HSE06 supercell at one k-point, with the atoms held where r²SCAN left them after a search in PBEsol, and corrected for its size", "program": "VASP 6.6.1, with our DFT code for the band gap and the permittivities, and pydefect 0.10.1 for the correction", "known_error": "Only two deep acceptors' levels were checked, which were 0.06 and 0.13 eV deeper than measured; it binds localised holes less deeply than our study in r²SCAN, by up to 2 eV in the widest gaps."}, "notes": ["Charges from +1 to −1 were calculated, in a supercell of 64 atoms whose images lie 9.7 Å apart. There, at one mean-value k-point, away from Γ, VASP relaxed seven defect structures with PBEsol, and then, with r²SCAN, the best at each charge that the defect held. A relaxation stops, often at its first step in the second functional, once it is predicted to gain under 4 meV more in the first or 8 meV in the second, and that gain is counted. One that runs out of steps may have up to 50 meV left. The size correction (after Kumagai and Oba) uses a static permittivity of 8.1 to 9.4 by axis.", "Only the nearest neighbours are listed, so longer bonds may be left out.", "The remaining notes are on the crystal's structure and ground state.", "The gap in r²SCAN is typically 20 to 30% too narrow, by our tests."], "caution": "Some of these results are doubtful; see the notes after them.", "structure": {"cell": {"a": 5.038, "b": 3.125, "c": 5.411, "beta": 90.04}, "sites": [["Ga", "1a", 0, 0, 0], ["Al", "1a", 0.4985, 0, 0.3346], ["Al", "1b", 0.4988, 0.5, 0.8313], ["Al", "1b", 0.9992, 0.5, 0.4989], ["N", "1a", 0.3888, 0, 0.9999], ["N", "1a", 0.8761, 0, 0.3403], ["N", "1b", 0.3768, 0.5, 0.4991], ["N", "1b", 0.8741, 0.5, 0.8255]], "relaxed_in": "r²SCAN", "starting_structure": "a calculated one from the Materials Project"}, "values": {"host_band_gap_eV": 4.93, "stable_charges": [0, -1], "further_charges_may_be_stable": true, "transition_levels": [{"charges": "0/-1", "above_valence_band_eV": 0.69, "below_conduction_band_eV": 4.24}]}, "ground_state": {"method": "r²SCAN", "program": "our DFT code", "energy_above_hull_meV_per_atom": 4, "magnetic_order": "none"}, "notes_on_the_results": {"notes": ["VASP then ran HSE06 on two of the defect's structures and on the perfect cell, with the atoms held. Those are the states that were stable in r²SCAN or might become so, and the hybrid hasn't tested any other charge. The valence-band top is the perfect cell's highest level, moved by r²SCAN's step from its k-point to the true top, and the gap of 4.9 eV is HSE06's by our DFT code.", "As the Fermi level rises through the gap, the defect's charge goes from 0 to −1. (0/−1) lies 0.69 eV above the valence-band top and 4.24 eV below the conduction-band bottom. No positive state was found to be stable in the gap (but no starting structure put a second hole into the first one's distortion).", "Counting from the valence-band top, the study from r²SCAN's energies, in the same gap, has (0/−1) at 0.99 eV. That study's energy at a charge of 0 isn't plain r²SCAN's, whose self-interaction tends to spread a carrier. The trapped hole's energy is taken from its orbital, as calculated in the same structure without that carrier.", "At a charge of −1, it has 4 N at 2.01 to 2.05 Å, where Ga had 4 N at 1.93 to 1.96 Å. At a charge of 0, with one unpaired electron and 48% of the atoms' spin on one N, it has 4 N at 2.00 to 2.11 Å, where Ga had 4 N at 1.93 to 1.96 Å.", "With self-interaction taken out, the study in r²SCAN traps a hole 0.99 eV from the valence-band top, at a charge of 0. Methods can differ by half an eV or more on such a carrier, even on one structure.", "HSE06 often makes so wide a gap too narrow, by a few tenths of an eV or, in the widest, by over 2 eV, so levels may lie further from one edge or both than is given, and one just inside the true gap may be missed.", "Another form of this crystal is 3 meV per atom lower, so this one may be unstable to a distortion that this supercell can't hold."]}, "run_times": {"this_property": ["Our DFT code, r²SCAN single point (8 atoms, 108 k-points): 5 s on 4 vCPUs (AMD EPYC 9R45).", "Our DFT code, HSE06 single point with band energies (8 atoms, 72 k-points, bands at 2 k-points): 32 s on 16 vCPUs (Intel Xeon).", "Our DFT code, r²SCAN single point with band energies (8 atoms, 216 k-points, bands at 4 k-points): 9 s on 4 vCPUs (Intel Xeon Platinum 8375C).", "Our DFT code, r²SCAN DFPT Γ-point phonons, permittivity and Born charges with their ground state (8 atoms, 108 k-points, further k-points of its own for the field's response): 11 s on 16 vCPUs (Intel Xeon).", "pydefect, finite-size charge corrections, 10 runs: 2 s each on 4 vCPUs, summing to 20 s.", "Its runs, timed or not, include those on the perfect crystal, and the semilocal search for the defect's structures."]}}